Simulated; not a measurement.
{"formula": "Zr3Co2Zn3", "space_group": "P-62m", "property": "altermagnetism and spin splitting", "method": {"name": "r²SCAN", "program": "dft", "known_error": "Its classing of a given order agreed with a second analysis for all 137 antiferromagnets in our tests, and r²SCAN overstated the largest splitting by 40% in the one metal that we set against photoemission (Yang et al., arXiv:2405.12575)."}, "notes": ["The remaining notes are on the crystal's structure and ground state.", "r²SCAN puts the magnetic metals Cr, Fe and Co too low in energy beside many of their compounds, so one that has been made can seem unstable, most of all where that element is among its competing phases.", "r²SCAN can give a metal moments that are too large, or that the real one lacks, and can choose the wrong order."], "caution": "Some of these results are doubtful; see the notes after them.", "values": {"is_altermagnet": true, "largest_spin_moment_within_a_sphere_μB": 0.91, "wave_type": "i", "mean_splitting_in_the_top_1_eV_of_filled_states_eV": 0.022, "mean_splitting_in_the_bottom_1_eV_of_empty_states_eV": 0.016, "largest_splitting_in_those_filled_states_eV": 0.166, "largest_spin_polarisation_of_a_current_percent": 0, "is_clearly_below_other_sorts_of_order": null, "best_other_order_less_best_altermagnet_meV_per_magnetic_atom": 4.5}, "structure": {"cell": {"a": 6.856, "c": 3.269}, "sites": [["Zr", "3f", 0.4197, 0, 0], ["Co", "2d", "1/3", "2/3", 0.5], ["Zn", "3g", 0.7713, 0, 0.5]], "relaxed_in": "r²SCAN", "starting_structure": "a calculated one from the Alexandria database"}, "ground_state": {"method": "r²SCAN", "program": "dft", "energy_above_hull_meV_per_atom": 63, "magnetic_order": "antiferromagnetic"}, "notes_on_the_results": {"notes": ["Those differ slightly, which adds to the error of any difference between the runs, and can by itself fail a check.", "In the calculated order, spins are parallel out to 3.27 Å, and opposed in all of the Co–Co pairs at 3.96 Å and in all at 5.13 Å. The real crystal's pattern can be another.", "It is an altermagnet, of i-wave type. No translation or inversion takes one spin's atoms to the other's, but a twofold rotation does. So the two spins' bands are split, with a sign that changes across six surfaces through Γ. Of the orders that were searched, the best that isn't an altermagnet lies 4.5 meV per Co higher. That compares the best order of each sort on the structure and k-points of the search's rougher runs, and so leaves out what each gains by relaxing. An order that alternates from cell to cell is no altermagnet. For each of the 3 distinct ways to double the cell, the one that is most like this order was also run, with no atom moved from this order's own relaxed structure. The lowest of those, which alternates across the (100) planes, lies 8.2 meV per Co higher. The energy that is given for the best other order counts the lowest of the doubled cells too.", "The splittings leave out spin–orbit coupling, and are between each band and the same band of the other spin at its k-point. A mean splitting is over a mesh of 1,009 k-points that is skewed to keep off the planes where symmetry allows no splitting. The largest splitting found in the top 1 eV of the filled states is 0.17 eV, between −1.03 and −0.87 eV from the Fermi level, at a point near k = (0.34, 0.13, 0.02). Bands are paired in order of energy, which understates a splitting where they cross. By its symmetry, a current is unpolarised in every direction. Here k is in the reciprocal axes of the conventional cell."]}, "run_times": {"this_property": ["r²SCAN single point with band energies (8 atoms, 960 k-points, bands at 504 k-points, spin-polarised): 36 s on 16 vCPUs (AMD EPYC).", "r²SCAN single point (8 atoms, 432 k-points, spin-polarised): 35 s on 4 vCPUs (AMD EPYC).", "r²SCAN single point (16 atoms, 216 k-points, spin-polarised): 40 s on 16 vCPUs (AMD EPYC).", "r²SCAN single point, 2 runs (16 atoms, 216 k-points, spin-polarised): 71 to 73 s each on 16 vCPUs (AMD EPYC).", "r²SCAN single point, 2 runs (16 atoms, 6×6×6 k-mesh, spin-polarised): 97 s to 2.1 min each on 4 vCPUs (AMD EPYC).", "Together these used 76 vCPU-minutes."]}}